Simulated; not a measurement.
{"material": "amorphous Ta₀.₉In₀.₁O₂.₄ on GaN", "family": "amorphous insulators on GaN and silicon carbide", "design": {"channel": "GaN", "host": "Ta", "guest": "In", "share": 0.1, "nitrogen": 0}, "what": "one periodic stack of amorphous Ta₀.₉In₀.₁O₂.₄ and GaN(0001), with two interfaces", "formula": "Ga120In3Ta27H18N120O81", "method": "Quenched from the melt with the learned potential PET-MAD, and partly relaxed in r²SCAN with the channel's inner planes held. The barriers use this stack's line-up, HSE06 edges for the channel, and dielectric-dependent PBE0 edges for the vibrating glass. The channel is two mirrored halves, whose backs are capped with hydrogen and face each other across a gap.", "check_against_measurements": {"summary": "Barriers for holes were compared with 18 photoemission values from three groups, mostly of simple oxides on GaN. A change of insulator within one group's values was 0.63 eV off, against 1.03 eV for predicting no change, but among the metal oxides alone it was hardly better than predicting no change. Barriers for electrons failed the same check (1.6 eV off, no better than no change), and oxynitrides, the interface's own dipole and the other properties are unchecked.", "properties": {"barrier for holes": {"bar": "missed, with an error in a change of 0.63 eV, where 0.5 was allowed and predicting no change gives 1.03", "least_change_taken_as_resolved": "0.65 eV"}}, "failed": {"barrier for electrons": "an error in a change of 1.63 eV, against a bar of 0.50 and 1.60 for predicting no change"}}, "known_limit": "Against 12 measured cases on GaN and SiC, ten of this method's conduction edges were within about 0.8 eV, as often high as low. MgO's was about 3 eV too low, and that of an oxide of Al and Ti 1.5 eV too high. So a change in the barrier for electrons between insulators was no better than predicting none.", "caveats": ["By our own rule, a cell is partly crystallised if its cations' strongest Bragg peak is over half a perfect crystal's. Glassy ones have 0.15 to 0.4 of it, and some lie between.", "The hybrid's gaps of these glasses can miss those of real films by about 2 eV either way. Silica's is 9.9 eV against a measured 8.9 (Afanas'ev and Stesmans, 2000), and MgO's barriers on GaN are 2.3 eV for holes and 0.1 for electrons, against a measured 1.2 and 2.8 (Supardan and colleagues, 2019)."], "against_photoemission": "This very pair wasn't compared. In the check's Ta₂O₅ on GaN, the insulator's conduction edge over the channel's valence edge is 0.78 eV above one group's measured value, and the barrier for holes is 0.44 eV above one group's measured value. This design may miss by another amount.", "quench_ps": 13.8, "partly_crystallised": false, "strongest_bragg_peak_of_the_cations": 0.249, "barriers_ev": {"electrons": 1.174, "holes": 1.182}, "r2scan_gap_at_one_k_point_ev": 2.392, "largest_force_left_ev_angstrom": 0.062, "structure_from_learned_potential": {"lattice_angstrom": [[9.567, 5.524, 0.0], [-9.567, 5.524, 0.0], [0.0, 0.0, 45.97]], "sites_fractional": [["Ga", 0.0015, 0.5004, 0.6138], ["Ga", 0.1695, 0.8358, 0.61], ["Ga", 0.0054, 0.0015, 0.6071], ["Ga", 0.166, 0.3321, 0.6098], ["Ga", 0.34, 0.6732, 0.611], ["Ga", 0.3322, 0.1671, 0.6095], ["Ga", 0.5012, 0.5022, 0.6119], ["Ga", 0.6725, 0.8388, 0.6101], ["Ga", 0.5039, 0.0083, 0.6089], ["Ga", 0.6688, 0.3375, 0.6097], ["Ga", 0.8361, 0.6688, 0.6086], ["Ga", 0.8326, 0.1723, 0.6101], ["N", 0.1689, 0.6662, 0.5982], ["N", 0.3349, 0.0024, 0.5954], ["N", 0.169, 0.1694, 0.5947], ["N", 0.334, 0.5019, 0.5976], ["N", 0.5061, 0.8408, 0.5966], ["N", 0.4995, 0.3365, 0.5972], ["N", 0.6668, 0.6683, 0.5965], ["N", 0.8371, 0.0055, 0.5967], ["N", 0.6679, 0.1717, 0.5947], ["N", 0.8386, 0.5029, 0.5969], ["N", 0.0037, 0.8333, 0.5949], ["N", 0.0018, 0.337, 0.5972], ["Ga", 0.1665, 0.6658, 0.5549], ["Ga", 0.3335, 0.0003, 0.5535], ["Ga", 0.1674, 0.1674, 0.553], ["Ga", 0.3337, 0.5002, 0.5545], ["Ga", 0.5008, 0.8345, 0.554], ["Ga", 0.4999, 0.3339, 0.5543], ["Ga", 0.6662, 0.6665, 0.554], ["Ga", 0.8333, 0.0009, 0.5539], ["Ga", 0.6667, 0.1672, 0.5532], ["Ga", 0.8347, 0.5001, 0.5542], ["Ga", 0.0009, 0.833, 0.5531], ["Ga", 0.0002, 0.3343, 0.5544], ["N", 0.0, 0.5, 0.5399], ["N", 0.1667, 0.8333, 0.5399], ["N", 0.0, 0.0, 0.5399], ["N", 0.1667, 0.3333, 0.5399], ["N", 0.3333, 0.6667, 0.5399], ["N", 0.3333, 0.1667, 0.5399], ["N", 0.5, 0.5, 0.5399], ["N", 0.6667, 0.8333, 0.5399], ["N", 0.5, 0.0, 0.5399], ["N", 0.6667, 0.3333, 0.5399], ["N", 0.8333, 0.6667, 0.5399], ["N", 0.8333, 0.1667, 0.5399], ["Ga", 0.0, 0.5, 0.4974], ["Ga", 0.1667, 0.8333, 0.4974], ["Ga", 0.0, 0.0, 0.4974], ["Ga", 0.1667, 0.3333, 0.4974], ["Ga", 0.3333, 0.6667, 0.4974], ["Ga", 0.3333, 0.1667, 0.4974], ["Ga", 0.5, 0.5, 0.4974], ["Ga", 0.6667, 0.8333, 0.4974], ["Ga", 0.5, 0.0, 0.4974], ["Ga", 0.6667, 0.3333, 0.4974], ["Ga", 0.8333, 0.6667, 0.4974], ["Ga", 0.8333, 0.1667, 0.4974], ["N", 0.1667, 0.6667, 0.4834], ["N", 0.3333, 1.0, 0.4834], ["N", 0.1667, 0.1667, 0.4834], ["N", 0.3333, 0.5, 0.4834], ["N", 0.5, 0.8333, 0.4834], ["N", 0.5, 0.3333, 0.4834], ["N", 0.6667, 0.6667, 0.4834], ["N", 0.8333, 1.0, 0.4834], ["N", 0.6667, 0.1667, 0.4834], ["N", 0.8333, 0.5, 0.4834], ["N", 0.0, 0.8333, 0.4834], ["N", 1.0, 0.3333, 0.4834], ["Ga", 0.1667, 0.6667, 0.4409], ["Ga", 0.3333, 1.0, 0.4409], ["Ga", 0.1667, 0.1667, 0.4409], ["Ga", 0.3333, 0.5, 0.4409], ["Ga", 0.5, 0.8333, 0.4409], ["Ga", 0.5, 0.3333, 0.4409], ["Ga", 0.6667, 0.6667, 0.4409], ["Ga", 0.8333, 1.0, 0.4409], ["Ga", 0.6667, 0.1667, 0.4409], ["Ga", 0.8333, 0.5, 0.4409], ["Ga", 0.0, 0.8333, 0.4409], ["Ga", 1.0, 0.3333, 0.4409], ["N", 0.0, 0.5, 0.4269], ["N", 0.1667, 0.8333, 0.4269], ["N", 0.0, 0.0, 0.4269], ["N", 0.1667, 0.3333, 0.4269], ["N", 0.3333, 0.6667, 0.4269], ["N", 0.3333, 0.1667, 0.4269], ["N", 0.5, 0.5, 0.4269], ["N", 0.6667, 0.8333, 0.4269], ["N", 0.5, 0.0, 0.4269], ["N", 0.6667, 0.3333, 0.4269], ["N", 0.8333, 0.6667, 0.4269], ["N", 0.8333, 0.1667, 0.4269], ["Ga", 0.0, 0.5, 0.3844], ["Ga", 0.1667, 0.8333, 0.3844], ["Ga", 0.0, 0.0, 0.3844], ["Ga", 0.1667, 0.3333, 0.3844], ["Ga", 0.3333, 0.6667, 0.3844], ["Ga", 0.3333, 0.1667, 0.3844], ["Ga", 0.5, 0.5, 0.3844], ["Ga", 0.6667, 0.8333, 0.3844], ["Ga", 0.5, 0.0, 0.3844], ["Ga", 0.6667, 0.3333, 0.3844], ["Ga", 0.8333, 0.6667, 0.3844], ["Ga", 0.8333, 0.1667, 0.3844], ["N", 0.1667, 0.6667, 0.3704], ["N", 0.3333, 1.0, 0.3704], ["N", 0.1667, 0.1667, 0.3704], ["N", 0.3333, 0.5, 0.3704], ["N", 0.5, 0.8333, 0.3704], ["N", 0.5, 0.3333, 0.3704], ["N", 0.6667, 0.6667, 0.3704], ["N", 0.8333, 1.0, 0.3704], ["N", 0.6667, 0.1667, 0.3704], ["N", 0.8333, 0.5, 0.3704], ["N", 0.0, 0.8333, 0.3704], ["N", 1.0, 0.3333, 0.3704], ["H", 0.3333, 1.0, 0.3482], ["H", 0.1667, 0.1667, 0.3482], ["H", 0.3333, 0.5, 0.3482], ["H", 0.5, 0.8333, 0.3482], ["H", 0.6667, 0.6667, 0.3482], ["H", 0.6667, 0.1667, 0.3482], ["H", 0.8333, 0.5, 0.3482], ["H", 0.0, 0.8333, 0.3482], ["H", 1.0, 0.3333, 0.3482], ["Ga", 0.9972, 0.4989, 0.9986], ["Ga", 0.1611, 0.8343, 0.9994], ["Ga", 0.9965, 0.9986, 0.0009], ["Ga", 0.1652, 0.3376, 0.0004], ["Ga", 0.3334, 0.6692, 0.0005], ["Ga", 0.3286, 0.1667, 0.0002], ["Ga", 0.494, 0.5019, 0.0003], ["Ga", 0.6654, 0.8342, 0.9998], ["Ga", 0.4984, 0.9996, 0.0006], ["Ga", 0.661, 0.3351, 0.0014], ["Ga", 0.831, 0.6687, 0.001], ["Ga", 0.8331, 0.1651, 0.0007], ["N", 0.1642, 0.6673, 0.0126], ["N", 0.3308, 0.0003, 0.0133], ["N", 0.1626, 0.1686, 0.0136], ["N", 0.3309, 0.5028, 0.015], ["N", 0.4989, 0.8343, 0.0146], ["N", 0.4953, 0.3354, 0.0146], ["N", 0.6619, 0.6661, 0.0138], ["N", 0.8306, 0.9987, 0.0148], ["N", 0.6657, 0.1691, 0.0137], ["N", 0.8311, 0.5001, 0.0134], ["N", 0.9975, 0.8343, 0.0154], ["N", 0.9972, 0.3341, 0.014], ["Ga", 0.1664, 0.6668, 0.0557], ["Ga", 0.3329, 0.9998, 0.056], ["Ga", 0.1661, 0.167, 0.0562], ["Ga", 0.3334, 0.5005, 0.0568], ["Ga", 0.5002, 0.8333, 0.0566], ["Ga", 0.4993, 0.3338, 0.0566], ["Ga", 0.6659, 0.6666, 0.0563], ["Ga", 0.8329, 0.9995, 0.0567], ["Ga", 0.6668, 0.1668, 0.0563], ["Ga", 0.8336, 0.5002, 0.0562], ["Ga", 0.0, 0.8337, 0.0569], ["Ga", 0.9998, 0.3337, 0.0563], ["N", 0.0, 0.5, 0.0704], ["N", 0.1667, 0.8333, 0.0704], ["N", 0.0, 0.0, 0.0704], ["N", 0.1667, 0.3333, 0.0704], ["N", 0.3333, 0.6667, 0.0704], ["N", 0.3333, 0.1667, 0.0704], ["N", 0.5, 0.5, 0.0704], ["N", 0.6667, 0.8333, 0.0704], ["N", 0.5, 0.0, 0.0704], ["N", 0.6667, 0.3333, 0.0704], ["N", 0.8333, 0.6667, 0.0704], ["N", 0.8333, 0.1667, 0.0704], ["Ga", 0.0, 0.5, 0.113], ["Ga", 0.1667, 0.8333, 0.113], ["Ga", 0.0, 0.0, 0.113], ["Ga", 0.1667, 0.3333, 0.113], ["Ga", 0.3333, 0.6667, 0.113], ["Ga", 0.3333, 0.1667, 0.113], ["Ga", 0.5, 0.5, 0.113], ["Ga", 0.6667, 0.8333, 0.113], ["Ga", 0.5, 0.0, 0.113], ["Ga", 0.6667, 0.3333, 0.113], ["Ga", 0.8333, 0.6667, 0.113], ["Ga", 0.8333, 0.1667, 0.113], ["N", 0.1667, 0.6667, 0.1269], ["N", 0.3333, 1.0, 0.1269], ["N", 0.1667, 0.1667, 0.1269], ["N", 0.3333, 0.5, 0.1269], ["N", 0.5, 0.8333, 0.1269], ["N", 0.5, 0.3333, 0.1269], ["N", 0.6667, 0.6667, 0.1269], ["N", 0.8333, 1.0, 0.1269], ["N", 0.6667, 0.1667, 0.1269], ["N", 0.8333, 0.5, 0.1269], ["N", 0.0, 0.8333, 0.1269], ["N", 1.0, 0.3333, 0.1269], ["Ga", 0.1667, 0.6667, 0.1695], ["Ga", 0.3333, 1.0, 0.1695], ["Ga", 0.1667, 0.1667, 0.1695], ["Ga", 0.3333, 0.5, 0.1695], ["Ga", 0.5, 0.8333, 0.1695], ["Ga", 0.5, 0.3333, 0.1695], ["Ga", 0.6667, 0.6667, 0.1695], ["Ga", 0.8333, 1.0, 0.1695], ["Ga", 0.6667, 0.1667, 0.1695], ["Ga", 0.8333, 0.5, 0.1695], ["Ga", 0.0, 0.8333, 0.1695], ["Ga", 1.0, 0.3333, 0.1695], ["N", 0.0, 0.5, 0.1834], ["N", 0.1667, 0.8333, 0.1834], ["N", 0.0, 0.0, 0.1834], ["N", 0.1667, 0.3333, 0.1834], ["N", 0.3333, 0.6667, 0.1834], ["N", 0.3333, 0.1667, 0.1834], ["N", 0.5, 0.5, 0.1834], ["N", 0.6667, 0.8333, 0.1834], ["N", 0.5, 0.0, 0.1834], ["N", 0.6667, 0.3333, 0.1834], ["N", 0.8333, 0.6667, 0.1834], ["N", 0.8333, 0.1667, 0.1834], ["Ga", 0.0, 0.5, 0.226], ["Ga", 0.1667, 0.8333, 0.226], ["Ga", 0.0, 0.0, 0.226], ["Ga", 0.1667, 0.3333, 0.226], ["Ga", 0.3333, 0.6667, 0.226], ["Ga", 0.3333, 0.1667, 0.226], ["Ga", 0.5, 0.5, 0.226], ["Ga", 0.6667, 0.8333, 0.226], ["Ga", 0.5, 0.0, 0.226], ["Ga", 0.6667, 0.3333, 0.226], ["Ga", 0.8333, 0.6667, 0.226], ["Ga", 0.8333, 0.1667, 0.226], ["N", 0.1667, 0.6667, 0.2399], ["N", 0.3333, 1.0, 0.2399], ["N", 0.1667, 0.1667, 0.2399], ["N", 0.3333, 0.5, 0.2399], ["N", 0.5, 0.8333, 0.2399], ["N", 0.5, 0.3333, 0.2399], ["N", 0.6667, 0.6667, 0.2399], ["N", 0.8333, 1.0, 0.2399], ["N", 0.6667, 0.1667, 0.2399], ["N", 0.8333, 0.5, 0.2399], ["N", 0.0, 0.8333, 0.2399], ["N", 1.0, 0.3333, 0.2399], ["H", 0.3333, 1.0, 0.2621], ["H", 0.1667, 0.1667, 0.2621], ["H", 0.3333, 0.5, 0.2621], ["H", 0.5, 0.8333, 0.2621], ["H", 0.6667, 0.6667, 0.2621], ["H", 0.6667, 0.1667, 0.2621], ["H", 0.8333, 0.5, 0.2621], ["H", 0.0, 0.8333, 0.2621], ["H", 1.0, 0.3333, 0.2621], ["O", 0.3558, 0.688, 0.8529], ["Ta", 0.6474, 0.8401, 0.7721], ["O", 0.6694, 0.341, 0.6493], ["O", 0.6815, 0.3969, 0.8561], ["O", 0.1706, 0.62, 0.7041], ["O", 0.0617, 0.5216, 0.8225], ["O", 0.4665, 0.6741, 0.911], ["O", 0.5059, 0.0493, 0.649], ["O", 0.3612, 0.3518, 0.7509], ["O", 0.9886, 0.4911, 0.9588], ["O", 0.6503, 0.6818, 0.7601], ["Ta", 0.6704, 0.2038, 0.6729], ["O", 0.7931, 0.3608, 0.7022], ["O", 0.804, 0.1863, 0.8412], ["O", 0.1298, 0.3859, 0.7849], ["Ta", 0.528, 0.7053, 0.8481], ["O", 0.3239, 0.3623, 0.9127], ["O", 0.4357, 0.661, 0.7081], ["O", 0.8512, 0.6984, 0.6481], ["Ta", 0.0709, 0.5258, 0.7777], ["O", 0.798, 0.328, 0.9152], ["O", 0.0035, 0.4887, 0.6545], ["O", 0.245, 0.0896, 0.7544], ["Ta", 0.9672, 0.4878, 0.9185], ["O", 0.2149, 0.1972, 0.8066], ["O", 0.0127, 0.3032, 0.7019], ["Ta", 0.526, 0.6802, 0.672], ["Ta", 0.3356, 0.7435, 0.7268], ["O", 0.5278, 0.5428, 0.8568], ["O", 0.3664, 0.6825, 0.9601], ["Ta", 0.3343, 0.9881, 0.674], ["O", 0.2148, 0.9539, 0.8055], ["Ta", 0.7599, 0.3554, 0.749], ["Ta", 0.1521, 0.5481, 0.859], ["O", 0.3438, 0.2523, 0.8597], ["Ta", 0.4797, 0.3324, 0.9392], ["O", 0.1856, 0.392, 0.9619], ["O", 0.0337, 0.159, 0.7495], ["O", 0.3004, 0.2871, 0.6993], ["Ta", 0.2662, 0.9018, 0.8883], ["O", 0.838, 0.6919, 0.962], ["Ta", 0.1911, 0.2661, 0.7715], ["O", 0.1648, 0.5198, 0.9104], ["Ta", 0.3299, 0.1307, 0.8259], ["O", 0.9759, 0.4753, 0.7409], ["O", 0.953, 0.6479, 0.9148], ["Ta", 0.8638, 0.0218, 0.9325], ["O", 0.5025, 0.8473, 0.7551], ["O", 0.069, 0.6952, 0.7826], ["O", 0.9677, 0.0481, 0.6937], ["In", 0.8332, 0.3827, 0.8344], ["O", 0.4949, 0.2176, 0.8102], ["O", 0.0163, 0.9855, 0.6471], ["O", 0.002, 0.0806, 0.8512], ["O", 0.227, 0.0358, 0.6996], ["Ta", 0.1591, 0.1596, 0.6738], ["Ta", 0.1444, 0.8833, 0.769], ["O", 0.4671, 0.4873, 0.9596], ["O", 0.7821, 0.9332, 0.7411], ["Ta", 0.8089, 0.7219, 0.7345], ["O", 0.6243, 0.3193, 0.961], ["O", 0.5642, 0.2768, 0.7458], ["O", 0.3999, 0.7027, 0.6494], ["O", 0.6941, 0.8339, 0.6515], ["O", 0.8605, 0.8676, 0.914], ["O", 0.2029, 0.8528, 0.6495], ["Ta", 0.9775, 0.8099, 0.9362], ["O", 0.7033, 0.7329, 0.6989], ["O", 0.1833, 0.4014, 0.8592], ["O", 0.6821, 0.9949, 0.9156], ["Ta", 0.5161, 0.8342, 0.9339], ["O", 0.1611, 0.7266, 0.8731], ["O", 0.9779, 0.9871, 0.9608], ["O", 0.719, 0.0827, 0.6988], ["O", 0.3977, 0.8871, 0.9113], ["In", 0.1588, 0.2274, 0.8804], ["O", 0.9573, 0.8408, 0.76], ["O", 0.6637, 0.8473, 0.9597], ["O", 0.832, 0.1476, 0.9609], ["Ta", 0.3072, 0.5049, 0.9334], ["O", 0.7982, 0.2061, 0.7485], ["Ta", 0.5359, 0.3859, 0.8764], ["O", 0.3346, 0.1908, 0.9607], ["O", 0.1404, 0.9404, 0.9066], ["O", 0.4903, 0.1706, 0.6956], ["O", 0.7958, 0.1851, 0.6483], ["O", 0.9638, 0.4586, 0.8739], ["Ta", 0.0008, 0.4592, 0.6944], ["O", 0.784, 0.5483, 0.7395], ["O", 0.262, 0.8596, 0.7445], ["O", 0.786, 0.9759, 0.8003], ["Ta", 0.871, 0.1144, 0.7221], ["O", 0.4775, 0.2265, 0.9057], ["O", 0.3884, 0.8839, 0.6969], ["Ta", 0.828, 0.0361, 0.8389], ["O", 0.1277, 0.84, 0.9608], ["O", 0.6058, 0.4871, 0.9102], ["In", 0.6661, 0.1655, 0.9392], ["O", 0.5122, 0.9909, 0.9607], ["O", 0.3496, 0.016, 0.8566], ["Ta", 0.8718, 0.8392, 0.6721], ["O", 0.5062, 0.5253, 0.6527], ["O", 0.9496, 0.7897, 0.7029], ["O", 0.2458, 0.6229, 0.7601], ["O", 0.1513, 0.2862, 0.6491], ["O", 0.2969, 0.1388, 0.6493], ["O", 0.5514, 0.7331, 0.8089], ["Ta", 0.3781, 0.2089, 0.7266], ["O", 0.6856, 0.8786, 0.8597], ["O", 0.8362, 0.4074, 0.7883], ["O", 0.9988, 0.1625, 0.9105]]}, "structure_after_r2scan": {"lattice_angstrom": [[9.567, 5.524, 0.0], [-9.567, 5.524, 0.0], [0.0, 0.0, 45.97]], "sites_fractional": [["Ga", 0.0019, 0.4972, 0.6139], ["Ga", 0.1695, 0.8325, 0.6098], ["Ga", 0.0057, 0.9984, 0.6072], ["Ga", 0.1665, 0.329, 0.61], ["Ga", 0.3404, 0.67, 0.6111], ["Ga", 0.3323, 0.1635, 0.6096], ["Ga", 0.5014, 0.4993, 0.6116], ["Ga", 0.6725, 0.8355, 0.6104], ["Ga", 0.5041, 0.0052, 0.6089], ["Ga", 0.6691, 0.3345, 0.61], ["Ga", 0.8368, 0.6664, 0.6084], ["Ga", 0.8328, 0.1688, 0.61], ["N", 0.1692, 0.663, 0.5981], ["N", 0.3353, 0.9996, 0.5954], ["N", 0.1694, 0.1664, 0.5947], ["N", 0.3342, 0.4988, 0.5975], ["N", 0.5067, 0.8381, 0.5966], ["N", 0.5, 0.3334, 0.5973], ["N", 0.6672, 0.6658, 0.5964], ["N", 0.8373, 0.0021, 0.5967], ["N", 0.6681, 0.1691, 0.5947], ["N", 0.8388, 0.4999, 0.597], ["N", 0.0044, 0.831, 0.5947], ["N", 0.0023, 0.334, 0.5972], ["Ga", 0.1665, 0.6653, 0.5549], ["Ga", 0.3335, 0.0, 0.5535], ["Ga", 0.1675, 0.1672, 0.5531], ["Ga", 0.3335, 0.4998, 0.5545], ["Ga", 0.501, 0.8343, 0.554], ["Ga", 0.5, 0.3335, 0.5544], ["Ga", 0.6663, 0.6663, 0.554], ["Ga", 0.8333, 0.0005, 0.554], ["Ga", 0.6666, 0.167, 0.5533], ["Ga", 0.8348, 0.4996, 0.5543], ["Ga", 0.001, 0.8328, 0.553], ["Ga", 0.0003, 0.334, 0.5545], ["N", 0.0, 0.5, 0.5399], ["N", 0.1667, 0.8333, 0.5399], ["N", 0.0, 0.0, 0.5399], ["N", 0.1667, 0.3333, 0.5399], ["N", 0.3333, 0.6667, 0.5399], ["N", 0.3333, 0.1667, 0.5399], ["N", 0.5, 0.5, 0.5399], ["N", 0.6667, 0.8333, 0.5399], ["N", 0.5, 0.0, 0.5399], ["N", 0.6667, 0.3333, 0.5399], ["N", 0.8333, 0.6667, 0.5399], ["N", 0.8333, 0.1667, 0.5399], ["Ga", 0.0, 0.5, 0.4974], ["Ga", 0.1667, 0.8333, 0.4974], ["Ga", 0.0, 0.0, 0.4974], ["Ga", 0.1667, 0.3333, 0.4974], ["Ga", 0.3333, 0.6667, 0.4974], ["Ga", 0.3333, 0.1667, 0.4974], ["Ga", 0.5, 0.5, 0.4974], ["Ga", 0.6667, 0.8333, 0.4974], ["Ga", 0.5, 0.0, 0.4974], ["Ga", 0.6667, 0.3333, 0.4974], ["Ga", 0.8333, 0.6667, 0.4974], ["Ga", 0.8333, 0.1667, 0.4974], ["N", 0.1667, 0.6667, 0.4834], ["N", 0.3333, 1.0, 0.4834], ["N", 0.1667, 0.1667, 0.4834], ["N", 0.3333, 0.5, 0.4834], ["N", 0.5, 0.8333, 0.4834], ["N", 0.5, 0.3333, 0.4834], ["N", 0.6667, 0.6667, 0.4834], ["N", 0.8333, 1.0, 0.4834], ["N", 0.6667, 0.1667, 0.4834], ["N", 0.8333, 0.5, 0.4834], ["N", 0.0, 0.8333, 0.4834], ["N", 1.0, 0.3333, 0.4834], ["Ga", 0.1667, 0.6667, 0.4409], ["Ga", 0.3333, 1.0, 0.4409], ["Ga", 0.1667, 0.1667, 0.4409], ["Ga", 0.3333, 0.5, 0.4409], ["Ga", 0.5, 0.8333, 0.4409], ["Ga", 0.5, 0.3333, 0.4409], ["Ga", 0.6667, 0.6667, 0.4409], ["Ga", 0.8333, 1.0, 0.4409], ["Ga", 0.6667, 0.1667, 0.4409], ["Ga", 0.8333, 0.5, 0.4409], ["Ga", 0.0, 0.8333, 0.4409], ["Ga", 1.0, 0.3333, 0.4409], ["N", 0.0, 0.5, 0.4269], ["N", 0.1667, 0.8333, 0.4269], ["N", 0.0, 0.0, 0.4269], ["N", 0.1667, 0.3333, 0.4269], ["N", 0.3333, 0.6667, 0.4269], ["N", 0.3333, 0.1667, 0.4269], ["N", 0.5, 0.5, 0.4269], ["N", 0.6667, 0.8333, 0.4269], ["N", 0.5, 0.0, 0.4269], ["N", 0.6667, 0.3333, 0.4269], ["N", 0.8333, 0.6667, 0.4269], ["N", 0.8333, 0.1667, 0.4269], ["Ga", 0.0, 0.5, 0.3844], ["Ga", 0.1667, 0.8333, 0.3844], ["Ga", 0.0, 0.0, 0.3844], ["Ga", 0.1667, 0.3333, 0.3844], ["Ga", 0.3333, 0.6667, 0.3844], ["Ga", 0.3333, 0.1667, 0.3844], ["Ga", 0.5, 0.5, 0.3844], ["Ga", 0.6667, 0.8333, 0.3844], ["Ga", 0.5, 0.0, 0.3844], ["Ga", 0.6667, 0.3333, 0.3844], ["Ga", 0.8333, 0.6667, 0.3844], ["Ga", 0.8333, 0.1667, 0.3844], ["N", 0.1667, 0.6667, 0.3704], ["N", 0.3333, 1.0, 0.3704], ["N", 0.1667, 0.1667, 0.3704], ["N", 0.3333, 0.5, 0.3704], ["N", 0.5, 0.8333, 0.3704], ["N", 0.5, 0.3333, 0.3704], ["N", 0.6667, 0.6667, 0.3704], ["N", 0.8333, 1.0, 0.3704], ["N", 0.6667, 0.1667, 0.3704], ["N", 0.8333, 0.5, 0.3704], ["N", 0.0, 0.8333, 0.3704], ["N", 1.0, 0.3333, 0.3704], ["H", 0.3333, 1.0, 0.3482], ["H", 0.1667, 0.1667, 0.3482], ["H", 0.3333, 0.5, 0.3482], ["H", 0.5, 0.8333, 0.3482], ["H", 0.6667, 0.6667, 0.3482], ["H", 0.6667, 0.1667, 0.3482], ["H", 0.8333, 0.5, 0.3482], ["H", 0.0, 0.8333, 0.3482], ["H", 1.0, 0.3333, 0.3482], ["Ga", 0.9973, 0.4987, 0.9986], ["Ga", 0.1611, 0.834, 0.9991], ["Ga", 0.9967, 0.9982, 0.0009], ["Ga", 0.1649, 0.3371, 0.0005], ["Ga", 0.3333, 0.6684, 0.0005], ["Ga", 0.3283, 0.166, 0.0003], ["Ga", 0.4942, 0.5008, 0.0], ["Ga", 0.6655, 0.8338, 0.9999], ["Ga", 0.4981, 0.9985, 0.0006], ["Ga", 0.6612, 0.334, 0.0015], ["Ga", 0.8311, 0.6681, 0.0009], ["Ga", 0.8332, 0.1647, 0.0006], ["N", 0.1645, 0.6671, 0.0126], ["N", 0.3308, 0.9997, 0.0133], ["N", 0.1626, 0.1681, 0.0136], ["N", 0.3314, 0.5023, 0.0148], ["N", 0.4991, 0.8334, 0.0146], ["N", 0.4954, 0.3348, 0.0145], ["N", 0.662, 0.6655, 0.0136], ["N", 0.8308, 0.9983, 0.0147], ["N", 0.6658, 0.168, 0.0136], ["N", 0.8312, 0.4996, 0.0134], ["N", 0.9976, 0.834, 0.0152], ["N", 0.9972, 0.3338, 0.0139], ["Ga", 0.1663, 0.6668, 0.0557], ["Ga", 0.3328, 0.9997, 0.0561], ["Ga", 0.166, 0.167, 0.0563], ["Ga", 0.3335, 0.5005, 0.0567], ["Ga", 0.5001, 0.8332, 0.0566], ["Ga", 0.4992, 0.3339, 0.0567], ["Ga", 0.6659, 0.6666, 0.0562], ["Ga", 0.833, 0.9995, 0.0567], ["Ga", 0.6667, 0.1667, 0.0563], ["Ga", 0.8336, 0.5002, 0.0562], ["Ga", 1.0, 0.8336, 0.0568], ["Ga", 0.9997, 0.3337, 0.0563], ["N", 0.0, 0.5, 0.0704], ["N", 0.1667, 0.8333, 0.0704], ["N", 0.0, 0.0, 0.0704], ["N", 0.1667, 0.3333, 0.0704], ["N", 0.3333, 0.6667, 0.0704], ["N", 0.3333, 0.1667, 0.0704], ["N", 0.5, 0.5, 0.0704], ["N", 0.6667, 0.8333, 0.0704], ["N", 0.5, 0.0, 0.0704], ["N", 0.6667, 0.3333, 0.0704], ["N", 0.8333, 0.6667, 0.0704], ["N", 0.8333, 0.1667, 0.0704], ["Ga", 0.0, 0.5, 0.113], ["Ga", 0.1667, 0.8333, 0.113], ["Ga", 0.0, 0.0, 0.113], ["Ga", 0.1667, 0.3333, 0.113], ["Ga", 0.3333, 0.6667, 0.113], ["Ga", 0.3333, 0.1667, 0.113], ["Ga", 0.5, 0.5, 0.113], ["Ga", 0.6667, 0.8333, 0.113], ["Ga", 0.5, 0.0, 0.113], ["Ga", 0.6667, 0.3333, 0.113], ["Ga", 0.8333, 0.6667, 0.113], ["Ga", 0.8333, 0.1667, 0.113], ["N", 0.1667, 0.6667, 0.1269], ["N", 0.3333, 1.0, 0.1269], ["N", 0.1667, 0.1667, 0.1269], ["N", 0.3333, 0.5, 0.1269], ["N", 0.5, 0.8333, 0.1269], ["N", 0.5, 0.3333, 0.1269], ["N", 0.6667, 0.6667, 0.1269], ["N", 0.8333, 1.0, 0.1269], ["N", 0.6667, 0.1667, 0.1269], ["N", 0.8333, 0.5, 0.1269], ["N", 0.0, 0.8333, 0.1269], ["N", 1.0, 0.3333, 0.1269], ["Ga", 0.1667, 0.6667, 0.1695], ["Ga", 0.3333, 1.0, 0.1695], ["Ga", 0.1667, 0.1667, 0.1695], ["Ga", 0.3333, 0.5, 0.1695], ["Ga", 0.5, 0.8333, 0.1695], ["Ga", 0.5, 0.3333, 0.1695], ["Ga", 0.6667, 0.6667, 0.1695], ["Ga", 0.8333, 1.0, 0.1695], ["Ga", 0.6667, 0.1667, 0.1695], ["Ga", 0.8333, 0.5, 0.1695], ["Ga", 0.0, 0.8333, 0.1695], ["Ga", 1.0, 0.3333, 0.1695], ["N", 0.0, 0.5, 0.1834], ["N", 0.1667, 0.8333, 0.1834], ["N", 0.0, 0.0, 0.1834], ["N", 0.1667, 0.3333, 0.1834], ["N", 0.3333, 0.6667, 0.1834], ["N", 0.3333, 0.1667, 0.1834], ["N", 0.5, 0.5, 0.1834], ["N", 0.6667, 0.8333, 0.1834], ["N", 0.5, 0.0, 0.1834], ["N", 0.6667, 0.3333, 0.1834], ["N", 0.8333, 0.6667, 0.1834], ["N", 0.8333, 0.1667, 0.1834], ["Ga", 0.0, 0.5, 0.226], ["Ga", 0.1667, 0.8333, 0.226], ["Ga", 0.0, 0.0, 0.226], ["Ga", 0.1667, 0.3333, 0.226], ["Ga", 0.3333, 0.6667, 0.226], ["Ga", 0.3333, 0.1667, 0.226], ["Ga", 0.5, 0.5, 0.226], ["Ga", 0.6667, 0.8333, 0.226], ["Ga", 0.5, 0.0, 0.226], ["Ga", 0.6667, 0.3333, 0.226], ["Ga", 0.8333, 0.6667, 0.226], ["Ga", 0.8333, 0.1667, 0.226], ["N", 0.1667, 0.6667, 0.2399], ["N", 0.3333, 1.0, 0.2399], ["N", 0.1667, 0.1667, 0.2399], ["N", 0.3333, 0.5, 0.2399], ["N", 0.5, 0.8333, 0.2399], ["N", 0.5, 0.3333, 0.2399], ["N", 0.6667, 0.6667, 0.2399], ["N", 0.8333, 1.0, 0.2399], ["N", 0.6667, 0.1667, 0.2399], ["N", 0.8333, 0.5, 0.2399], ["N", 0.0, 0.8333, 0.2399], ["N", 1.0, 0.3333, 0.2399], ["H", 0.3333, 1.0, 0.2621], ["H", 0.1667, 0.1667, 0.2621], ["H", 0.3333, 0.5, 0.2621], ["H", 0.5, 0.8333, 0.2621], ["H", 0.6667, 0.6667, 0.2621], ["H", 0.6667, 0.1667, 0.2621], ["H", 0.8333, 0.5, 0.2621], ["H", 0.0, 0.8333, 0.2621], ["H", 1.0, 0.3333, 0.2621], ["O", 0.3538, 0.6779, 0.8527], ["Ta", 0.6475, 0.8273, 0.7723], ["O", 0.6693, 0.331, 0.6495], ["O", 0.6793, 0.3848, 0.856], ["O", 0.1709, 0.6064, 0.7044], ["O", 0.0629, 0.5099, 0.8226], ["O", 0.4654, 0.6687, 0.9113], ["O", 0.505, 0.0392, 0.6491], ["O", 0.3614, 0.3405, 0.751], ["O", 0.9889, 0.4897, 0.9587], ["O", 0.6538, 0.6704, 0.7605], ["Ta", 0.6707, 0.1936, 0.673], ["O", 0.7926, 0.3489, 0.702], ["O", 0.8057, 0.1772, 0.8406], ["O", 0.1302, 0.3732, 0.7845], ["Ta", 0.5258, 0.6947, 0.8477], ["O", 0.3228, 0.3567, 0.9126], ["O", 0.4356, 0.6491, 0.7079], ["O", 0.854, 0.6932, 0.6477], ["Ta", 0.0712, 0.5134, 0.7779], ["O", 0.7962, 0.325, 0.9151], ["O", 0.0031, 0.479, 0.6543], ["O", 0.2459, 0.079, 0.7543], ["Ta", 0.9662, 0.4841, 0.9185], ["O", 0.2116, 0.1826, 0.8067], ["O", 0.0122, 0.2909, 0.7013], ["Ta", 0.527, 0.6703, 0.6719], ["Ta", 0.3363, 0.7318, 0.7268], ["O", 0.5276, 0.5329, 0.8563], ["O", 0.365, 0.6776, 0.96], ["Ta", 0.3339, 0.978, 0.6741], ["O", 0.2168, 0.9415, 0.8056], ["Ta", 0.761, 0.3443, 0.7492], ["Ta", 0.1522, 0.5386, 0.8597], ["O", 0.3436, 0.2431, 0.8594], ["Ta", 0.4777, 0.3259, 0.9391], ["O", 0.1836, 0.386, 0.9617], ["O", 0.035, 0.1487, 0.7487], ["O", 0.3038, 0.2794, 0.6989], ["Ta", 0.2647, 0.8948, 0.8886], ["O", 0.8375, 0.6876, 0.9618], ["Ta", 0.1912, 0.2526, 0.7714], ["O", 0.1635, 0.5133, 0.9103], ["Ta", 0.3299, 0.1192, 0.8258], ["O", 0.9757, 0.4619, 0.7409], ["O", 0.9531, 0.6451, 0.9146], ["Ta", 0.8622, 0.0178, 0.9326], ["O", 0.5039, 0.8352, 0.7544], ["O", 0.0689, 0.6829, 0.7824], ["O", 0.9679, 0.0379, 0.6933], ["In", 0.8342, 0.3738, 0.8348], ["O", 0.4941, 0.2063, 0.8099], ["O", 0.0175, 0.9795, 0.6469], ["O", 0.0001, 0.0671, 0.8513], ["O", 0.2262, 0.0269, 0.6996], ["Ta", 0.1601, 0.1528, 0.6737], ["Ta", 0.1448, 0.8713, 0.7692], ["O", 0.4662, 0.483, 0.9592], ["O", 0.7817, 0.9211, 0.7406], ["Ta", 0.8095, 0.7101, 0.7343], ["O", 0.6231, 0.3152, 0.9611], ["O", 0.5655, 0.2657, 0.7454], ["O", 0.4023, 0.6942, 0.6491], ["O", 0.6951, 0.8269, 0.6516], ["O", 0.8585, 0.8635, 0.9141], ["O", 0.2032, 0.8454, 0.649], ["Ta", 0.9765, 0.8066, 0.9361], ["O", 0.7035, 0.7202, 0.6986], ["O", 0.1812, 0.3905, 0.86], ["O", 0.6807, 0.99, 0.9155], ["Ta", 0.5152, 0.8295, 0.9341], ["O", 0.162, 0.7194, 0.8737], ["O", 0.978, 0.9848, 0.9607], ["O", 0.7187, 0.071, 0.6984], ["O", 0.3969, 0.8824, 0.9119], ["In", 0.1573, 0.2144, 0.8805], ["O", 0.9583, 0.8287, 0.7598], ["O", 0.6646, 0.8446, 0.9597], ["O", 0.8307, 0.1457, 0.9608], ["Ta", 0.3067, 0.4992, 0.9335], ["O", 0.7978, 0.1936, 0.7482], ["Ta", 0.5353, 0.3774, 0.8762], ["O", 0.3328, 0.1856, 0.9608], ["O", 0.1374, 0.9356, 0.9058], ["O", 0.4892, 0.1582, 0.6953], ["O", 0.7957, 0.1751, 0.6482], ["O", 0.9628, 0.4542, 0.8739], ["Ta", 0.0005, 0.4473, 0.6945], ["O", 0.7863, 0.537, 0.7387], ["O", 0.2604, 0.8464, 0.7443], ["O", 0.7868, 0.9629, 0.8], ["Ta", 0.8703, 0.1027, 0.7221], ["O", 0.4742, 0.2176, 0.9061], ["O", 0.3858, 0.8707, 0.6966], ["Ta", 0.8275, 0.0256, 0.8387], ["O", 0.1285, 0.8377, 0.9604], ["O", 0.6051, 0.4785, 0.91], ["In", 0.6643, 0.1614, 0.9389], ["O", 0.5127, 0.9871, 0.9609], ["O", 0.3497, 0.0063, 0.8567], ["Ta", 0.8729, 0.8323, 0.6721], ["O", 0.508, 0.5166, 0.6524], ["O", 0.9504, 0.7815, 0.7026], ["O", 0.2456, 0.6119, 0.7602], ["O", 0.1538, 0.2803, 0.649], ["O", 0.297, 0.1313, 0.6493], ["O", 0.5469, 0.7198, 0.8084], ["Ta", 0.3784, 0.1992, 0.7265], ["O", 0.6826, 0.8682, 0.859], ["O", 0.8353, 0.3949, 0.7884], ["O", 0.9958, 0.1578, 0.9101]]}, "definitions": "The barrier for holes is the channel's valence edge less the insulator's, and that for electrons is the insulator's conduction edge less the channel's. By our own rule, the glass's valence edge passes over one filled level for every 20 anions, which in oxides usually puts it 0.2 to 0.7 eV under the highest, and with nitrogen can put it further. Its conduction edge passes over up to as many empty levels that are spread over fewer than ten atoms.", "run_times": ["r²SCAN and HSE06 on the channel's crystal (4 atoms): 11 s on 16 vCPUs (Intel Xeon).", "melt, quench and vibrations of the glass with PET-MAD, 6 runs (102 atoms): 977 to 1,163 s each on 4 vCPUs (Intel Xeon).", "r²SCAN relaxation of the glass in the DFT code, 6 runs (102 atoms): 359 to 1,834 s each on 16 vCPUs (Intel Xeon).", "levels of the glass in the DFT code, once with HSE06 and twice with dielectric-dependent PBE0, 6 runs (102 atoms): 379 to 1,268 s each on 16 vCPUs (Intel Xeon).", "melt and quench of the insulator on the channel with PET-MAD, 10 runs (279 atoms): 822 to 1,448 s each on 16 vCPUs (AMD EPYC, Intel Xeon).", "r²SCAN relaxation of the stack in the DFT code, 10 runs (369 atoms): 423 to 1,060 s each on 16 vCPUs (Intel Xeon)."]}